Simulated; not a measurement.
{"material": "amorphous Sb₁₄Si₁₀Te₆₁Se₁₅", "family": "infrared chalcogenide glasses", "design": {"base": "Te", "second": "Si", "second_percent": 10, "third": "Sb", "third_percent": 14, "fourth": "Se", "fourth_percent": 15}, "nominal_atomic_percent": {"Sb": 14.0, "Se": 15.0, "Si": 10.0, "Te": 61.0}, "method": "One cell of this glass, which learned potentials quenched from the melt and DFT then relaxed. One cell's values scatter about the glass's. The melts were cooled under a load, which was chosen to bring six trial glasses near their measured densities. So fast a quench leaves more disorder than a real glass has, and the composition may really crystallise or unmix. VASP then calculated the cells in r²SCAN+rVV10 at one k-point, without spin. A cell counts as relaxed if no force is over 0.15 eV/Å. A learned potential proposes how the ions follow a strain or a field, and directions in which it slides are pinned. That can leave one cell's modulus a fifth too high. The moduli are Voigt's averages, an upper bound. Neighbours are counted within 0.4 Å of the sum of their covalent radii but not across four-membered rings, and their means are over the atoms. The mean bond length averages each kind of bond's median. The formation energy is from the elements' crystals and molecules, whose runs had their own cutoff and k-meshes, with no correction. The electrons' responses are plain r²SCAN's. The spectrum is of independent electrons on a finer mesh, with the empty bands raised by HSE06's shift. Tauc's line is fitted where α is 100,000 to 400,000 per cm. The index is at 1550 nm, from that spectrum alone. The index leaves out the defects' absorption, below the Tauc gap or under 0.25 eV in r²SCAN. A nearly gapless cell's index can be a fifth from the others'.", "check_against_measurements": {"summary": "Against measurements on chalcogenide films and glasses, this method's mean error, and its root-mean-square error in a change, were: density 3% low and 4% (32 cases, and 1 with no value); Young's modulus 14% low and 20% (32 cases); index 7% high and 11% (18 cases); dielectric constant κ 4% high and 24% (8 cases, and 2 with no value); Tauc gap 22% low and 29% (27 cases). Over amorphous materials of all sorts, they were 1% high and 2% for 50 bond lengths, and 1% high and 13% for 53 coordination numbers. Between like materials the Tauc gap did no better than predicting no change. There were too few cases to judge dielectric constant κ. No formation energy or thermal conductivity was compared.", "properties": {"density": {"bar": "met", "least_change_taken_as_resolved": "10%"}, "Young's modulus": {"bar": "missed, with an error in a change of 20%, against a bar of 13% and 44% for predicting no change", "least_change_taken_as_resolved": "22%"}, "refractive index": {"bar": "missed, with an error in a change of 11%, against a bar of 3.5% and 22% for predicting no change", "least_change_taken_as_resolved": "13%"}, "mean bond length": {"bar": "missed, with an error in a change of 2.7% among films, against a bar of 2% and 22% for predicting no change", "least_change_taken_as_resolved": "4%"}, "mean coordination number": {"bar": "missed, with an error in a change of 13% (15% among films), against a bar of 10% and 69% for predicting no change", "least_change_taken_as_resolved": "17%"}}, "failed": {"Tauc gap, between like materials": "an error in a change of 29%, against a bar of 9% and 24% for predicting no change"}}, "atoms_in_the_cell": {"Sb": 14, "Se": 15, "Si": 10, "Te": 61}, "density_g_per_cm3": 5.28, "youngs_modulus_gpa": 20.123, "mean_coordination": 2.52, "mean_bond_length_angstrom": 2.716, "formation_energy_ev_per_atom": -0.033, "refractive_index": 4.146, "tauc_gap_ev": 0.73, "bulk_modulus_gpa": 16.497, "shear_modulus_gpa": 7.759, "hse06_gap_between_levels_at_gamma_ev": 0.308, "failures": ["It gave no response to a field. Its gap in r²SCAN is under 0.25 eV, which is too narrow for a finite field."], "structure_from_the_learned_potential": {"cubic_cell_side_angstrom": 15.082, "positions_angstrom": {"Sb": [[11.622, 11.739, 2.41], [5.212, 3.81, 1.746], [12.052, 13.976, 12.328], [11.708, 10.715, 9.723], [6.056, 3.78, 12.34], [3.322, 12.408, 10.524], [5.408, 3.15, 6.406], [1.118, 3.254, 9.435], [0.795, 12.808, 2.733], [12.117, 3.944, 10.677], [1.442, 5.418, 0.902], [5.987, 12.723, 7.964], [8.108, 1.719, 0.861], [4.789, 12.268, 0.887]], "Se": [[8.952, 5.18, 3.907], [10.04, 3.254, 6.68], [14.841, 12.627, 8.379], [7.512, 6.001, 7.336], [1.967, 10.162, 10.267], [1.258, 13.72, 5.248], [10.338, 11.98, 0.076], [1.347, 10.142, 6.444], [6.423, 8.301, 4.379], [10.897, 2.183, 3.068], [4.718, 5.16, 4.778], [0.965, 0.931, 8.102], [2.32, 4.17, 7.286], [13.141, 11.478, 5.318], [3.453, 13.12, 8.032]], "Si": [[0.492, 10.463, 8.558], [11.719, 0.252, 4.055], [0.104, 12.05, 6.183], [14.819, 6.339, 12.052], [9.409, 5.4, 6.138], [9.323, 3.001, 4.541], [7.064, 9.942, 5.863], [5.82, 6.747, 5.929], [1.649, 2.172, 6.35], [8.22, 12.498, 0.679]], "Te": [[3.725, 1.206, 5.267], [10.191, 15.044, 8.874], [11.38, 6.859, 6.766], [2.49, 14.862, 1.939], [12.985, 5.727, 4.791], [13.958, 4.385, 1.692], [9.548, 8.914, 9.107], [5.422, 5.811, 10.488], [14.88, 2.492, 4.665], [0.499, 12.224, 14.901], [7.139, 1.726, 4.568], [7.876, 6.711, 0.235], [8.014, 2.861, 10.366], [14.025, 11.979, 11.883], [5.44, 1.558, 0.014], [13.794, 4.471, 8.433], [13.401, 8.166, 3.405], [6.815, 0.411, 7.913], [2.52, 3.341, 2.507], [4.125, 7.817, 7.45], [2.287, 8.941, 1.558], [12.458, 5.785, 14.836], [9.613, 5.046, 9.852], [4.133, 1.798, 11.095], [10.641, 7.827, 0.493], [12.366, 6.675, 11.581], [9.851, 13.778, 4.831], [13.136, 0.721, 6.102], [13.674, 0.666, 13.866], [9.225, 0.63, 13.601], [14.692, 3.876, 12.729], [5.494, 9.366, 12.461], [1.123, 7.367, 3.501], [8.621, 4.431, 13.989], [3.272, 6.885, 11.962], [13.695, 8.84, 8.825], [2.126, 3.582, 13.759], [0.638, 7.932, 13.675], [11.874, 10.097, 12.446], [11.702, 13.143, 6.917], [6.16, 15.073, 10.617], [1.253, 6.437, 10.002], [2.009, 14.578, 14.111], [6.065, 12.166, 5.198], [3.18, 10.976, 3.158], [8.868, 8.108, 11.688], [8.045, 10.635, 12.625], [13.039, 14.35, 2.149], [6.221, 9.408, 8.264], [7.866, 14.296, 2.4], [1.241, 14.178, 11.248], [3.507, 10.815, 13.822], [11.433, 2.358, 13.982], [9.553, 10.121, 5.908], [13.565, 10.236, 0.998], [12.699, 0.462, 10.086], [4.813, 5.844, 14.964], [6.93, 10.512, 1.568], [9.218, 12.987, 10.496], [10.26, 8.841, 3.27], [6.815, 13.324, 13.833]]}}, "structure_relaxed_by_dft": {"cubic_cell_side_angstrom": 15.103, "positions_angstrom": {"Sb": [[11.967, 11.942, 2.53], [4.55, 3.123, 1.99], [11.662, 13.989, 12.352], [11.658, 10.517, 9.611], [6.009, 3.498, 12.237], [3.177, 12.616, 10.669], [5.405, 3.123, 6.37], [1.239, 3.173, 9.502], [1.323, 12.761, 2.737], [12.283, 3.637, 11.08], [0.363, 5.69, 0.996], [5.853, 12.657, 7.982], [8.089, 2.194, 0.81], [5.084, 12.156, 1.058]], "Se": [[8.847, 5.036, 3.678], [10.087, 3.538, 6.666], [14.782, 12.578, 8.431], [7.605, 6.185, 7.132], [1.886, 10.285, 10.518], [1.453, 13.604, 5.315], [10.863, 12.297, 0.048], [1.404, 10.096, 6.641], [6.099, 8.365, 4.303], [10.877, 2.155, 3.096], [4.853, 5.022, 4.616], [1.032, 0.93, 8.05], [2.202, 4.235, 7.266], [13.26, 11.415, 5.301], [3.339, 13.133, 8.148]], "Si": [[0.482, 10.451, 8.736], [11.699, 0.23, 4.063], [0.163, 12.014, 6.235], [14.982, 6.108, 12.281], [9.435, 5.584, 5.826], [9.339, 2.981, 4.588], [6.641, 9.96, 5.86], [5.784, 6.686, 5.825], [1.591, 2.244, 6.302], [8.727, 12.441, 0.773]], "Te": [[3.637, 1.335, 5.118], [10.013, 0.019, 8.789], [11.408, 7.199, 5.856], [3.506, 14.418, 1.818], [13.301, 5.026, 5.021], [12.936, 5.566, 2.329], [9.574, 8.557, 9.056], [5.587, 5.752, 10.604], [14.895, 2.439, 4.506], [0.764, 12.625, 14.773], [7.266, 1.536, 4.795], [7.738, 6.852, 0.059], [7.917, 2.9, 10.127], [13.565, 11.973, 11.987], [5.535, 1.466, 14.979], [13.811, 4.255, 8.73], [14.7, 9.283, 3.819], [6.746, 0.28, 7.964], [1.871, 2.729, 1.184], [4.013, 7.466, 7.429], [2.709, 9.024, 0.975], [11.896, 6.056, 14.382], [9.807, 4.87, 10.115], [4.169, 1.642, 10.945], [10.372, 8.091, 0.308], [12.549, 6.602, 11.629], [9.797, 13.739, 4.662], [13.105, 0.583, 6.134], [13.52, 0.536, 13.881], [9.236, 0.789, 13.763], [14.992, 3.674, 12.981], [5.374, 9.958, 12.102], [1.556, 7.221, 3.066], [8.546, 4.491, 14.051], [3.511, 6.842, 12.08], [13.767, 8.706, 8.966], [2.764, 4.352, 13.963], [0.436, 7.899, 13.949], [11.438, 10.066, 12.352], [11.515, 13.367, 7.137], [6.219, 14.829, 10.701], [1.373, 6.378, 10.233], [2.218, 14.784, 13.726], [5.776, 12.234, 5.173], [3.366, 10.67, 3.137], [8.92, 8.039, 11.666], [8.04, 10.639, 12.476], [13.272, 14.467, 2.257], [5.8, 9.41, 8.25], [8.1, 14.304, 2.329], [1.045, 14.474, 11.214], [3.339, 11.143, 14.018], [11.522, 2.448, 14.119], [9.168, 10.272, 6.018], [13.809, 10.129, 1.287], [12.49, 0.604, 10.166], [4.718, 5.605, 0.633], [7.968, 10.217, 1.771], [9.07, 12.915, 10.435], [9.96, 8.939, 3.71], [7.103, 13.261, 14.07]]}}, "run_times": ["melt and quench on a learned NEP in LAMMPS, and an anneal on PET-MAD-S 1.6, 6 runs (100 atoms): 993 to 1,283 s each on 4 vCPUs (AMD EPYC).", "r²SCAN+rVV10 relaxation in VASP, 6 runs (100 atoms): 545 to 3,151 s each on 16 vCPUs (AMD EPYC, Intel Xeon).", "a step, with no result, 4 runs: 89 to 181 s each on 16 vCPUs (AMD EPYC).", "r²SCAN+rVV10 elastic constants in VASP, 6 runs (100 atoms): 919 to 1,625 s each on 16 vCPUs (AMD EPYC, Intel Xeon).", "HSE06 levels in VASP, 4 runs (100 atoms): 198 to 321 s each on 16 vCPUs (AMD EPYC, Intel Xeon).", "r²SCAN optical spectrum in VASP, 4 runs (100 atoms): 484 to 863 s each on 16 vCPUs (AMD EPYC, Intel Xeon)."]}